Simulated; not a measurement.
{"material": "amorphous SiO₂/largely crystalline HfO₂ with an oxide layer of 75% Th and 25% Ge", "family": "dipole layers between amorphous silica and largely crystalline hafnia", "design": {"dopant": "Ge", "codopant": "Th", "share": 75}, "added_cations_1e14_per_cm2": {"Ge": 1.81, "Th": 5.44}, "method": "Learned potentials made this structure. NEP89 quenched the two films, and PET-MAD relaxed them, and then, with every mass set to 25 u, melted the middle of the stack at 5000 K, held it at 3200 K for 4.5 ps, cooled it to 1400 K in 9 ps and then to 100 K, and relaxed it. r²SCAN at 500 eV (PAW, Γ point, dipole correction) then relaxed it for up to 12 steps, towards 0.12 eV/Å. Atoms tagged 0 stayed where the potentials put them, and those tagged 2 moved as one body. The undoped stacks' and crystalline oxides' values were calculated beforehand in the DFT code, with the same PAW files. A threshold shift is the vacuum step of a blank, which is the same stack with a layer of HfO₂, less this stack's.", "check_against_measurements": "This method missed its check: for six elements, differences between mean shifts were 0.32 V off, where 0.25 was allowed and predicting no change gives 0.44. That supports a large change's direction, and not its size. The other quantities are unchecked. No measured shift was compared for Ge. No measured shift was compared for Th.", "limits": "There is no silicon channel, gate metal or fixed charge, and the layer was put at the interface by hand. The potentials have no explicit long-range electrostatics. PET-MAD's energies favour large dipoles more than r²SCAN's do, so it probably exaggerates differences between layers. The slab's free faces can set its gap. The melt's height is fixed by an assumed volume for each oxide, which the added thickness mostly repeats.", "note": "This is one small glass. Its step scatters from glass to glass by 0.6 to 1.2 V, depending on the layer, so only the mean of many is a prediction. A state's shares are as the DFT code divides it among the atoms, and another division would give other shares.", "zero_of_the_shifts": "The blank only adds HfO₂ to HfO₂, which should shift nothing, yet its vacuum step lies 0.26 ± 0.05 V from that of the stack with no layer, for an unknown cause. So the zero of these shifts is unsure by about that much, and those from the blank were mostly more negative than the measured ones.", "threshold_shift_of_all_cells_V": {"mean": -0.305, "standard_error": 0.062, "cells": 126, "mean_from_the_stack_with_no_layer": -0.036}, "r2SCAN": {"vacuum_step_hafnia_less_silica_eV": -0.034, "slab_gap_eV": 3.765, "highest_filled_state_shares": {"Si": 0.0, "O": 0.95, "Hf": 0.05, "Th": 0.0, "Ge": 0.0}, "lowest_empty_state_shares": {"Si": 0.04, "O": 0.54, "Hf": 0.21, "Th": 0.18, "Ge": 0.03}, "threshold_shift_V": -1.371, "largest_force_left_eV_per_angstrom": 0.118, "dopants": {"Ge": {"effective_coordination_number": 4.27, "oxygen_bond_angstrom": 1.79, "share_of_its_oxygens_on_Si": 0.11, "share_of_its_oxygens_on_Hf": 0.67}, "Th": {"effective_coordination_number": 5.52, "oxygen_bond_angstrom": 2.334, "share_of_its_oxygens_on_Si": 0.33, "share_of_its_oxygens_on_Hf": 0.56}}, "Si_O_Si_bridges": 41, "oxygens_on_one_Si": 13, "O_O_bonds": 0}, "structure_from_the_learned_potentials": {"cell_angstrom": [10.5, 10.5, 30.0], "elements": "Si O Si O O Si Si O Si O O O O Si O Si O O O O Si O Si O O Si Si Si O O O O Si O O Si O O O Si O O O Si O Si O O O O O O O Si Si O O O O O O O Si Si Si O Si O O Si O O O Hf O O O Hf Hf O Hf O O O O O O O O O O Hf O O O Hf O O O Hf O O O O O Hf O O O Hf O Hf O Hf Hf O Hf O O O O O Hf Hf O Hf Hf O O O Hf O Hf Hf O O Hf O O O Hf O Hf Hf O O O Th O O Ge O O O Ge O O O O O O Th Th Th Th Th O O", "tags": "000011000110111111111010000111101010110101001101010011001110000000001100122111212212122122211111112122112221221221221211122211112212211221222111111111111111111111111111", "positions_angstrom": [[4.75, 7.036, 8.823], [2.42, 5.132, 6.077], [0.911, 1.338, 6.342], [9.968, 1.146, 5.573], [7.775, 8.93, 10.438], [7.295, 5.646, 9.489], [4.015, 5.354, 6.454], [6.361, 6.863, 9.033], [9.177, 10.267, 6.006], [10.141, 8.054, 9.866], [5.969, 10.302, 11.782], [8.077, 5.046, 8.175], [1.532, 2.0, 15.634], [4.524, 0.311, 11.259], [6.085, 4.758, 10.234], [8.892, 7.808, 10.853], [3.346, 4.556, 10.35], [0.042, 4.949, 12.985], [4.589, 0.758, 9.683], [2.204, 8.566, 9.73], [1.879, 4.705, 9.589], [4.184, 5.686, 8.063], [2.98, 8.097, 11.075], [8.884, 2.545, 8.287], [4.571, 6.675, 5.666], [6.017, 2.934, 6.429], [1.333, 4.062, 6.67], [7.375, 10.381, 11.016], [2.424, 4.459, 15.323], [9.304, 8.063, 12.381], [3.625, 9.478, 11.54], [9.097, 10.41, 7.646], [0.523, 3.605, 12.152], [2.568, 8.235, 5.686], [3.336, 3.109, 17.375], [8.727, 3.839, 7.314], [0.61, 0.259, 12.397], [7.146, 1.009, 9.844], [7.56, 3.459, 6.225], [9.369, 5.473, 13.989], [10.188, 4.301, 6.677], [3.928, 1.44, 12.178], [1.618, 2.688, 5.836], [0.97, 7.788, 9.038], [1.452, 6.225, 9.212], [9.894, 0.984, 11.673], [4.386, 8.223, 7.762], [8.461, 0.319, 12.164], [6.209, 0.022, 7.681], [9.879, 0.747, 10.064], [0.701, 8.116, 7.504], [10.209, 9.089, 5.485], [0.825, 4.095, 10.631], [2.834, 2.994, 15.82], [6.171, 10.5, 6.051], [0.667, 1.459, 7.941], [8.342, 6.29, 10.533], [6.317, 4.039, 14.869], [4.221, 7.004, 10.392], [5.818, 1.536, 5.59], [7.659, 10.104, 5.476], [1.819, 3.884, 8.192], [4.148, 8.184, 6.14], [5.887, 1.155, 8.791], [1.2, 8.951, 6.2], [4.926, 4.071, 6.037], [9.696, 1.158, 8.532], [5.078, 9.391, 5.55], [4.259, 6.63, 14.906], [4.68, 5.206, 10.954], [1.77, 10.483, 6.211], [5.759, 2.565, 8.0], [8.741, 8.21, 16.86], [4.26, 2.493, 24.1], [0.26, 9.496, 22.512], [9.111, 4.289, 15.116], [1.253, 5.842, 18.611], [5.721, 9.41, 20.376], [6.926, 7.742, 22.997], [9.577, 4.588, 20.412], [4.262, 5.991, 24.099], [3.117, 0.743, 24.522], [4.014, 10.075, 19.53], [5.559, 7.741, 24.47], [0.868, 2.606, 18.602], [0.262, 5.995, 22.512], [5.51, 9.495, 22.513], [10.477, 9.954, 15.247], [0.307, 4.242, 24.466], [8.036, 2.492, 22.708], [8.038, 5.993, 22.707], [2.547, 4.09, 19.052], [7.008, 6.286, 16.059], [5.853, 1.413, 17.889], [6.694, 4.418, 20.757], [5.543, 6.06, 20.349], [10.07, 6.741, 14.801], [2.761, 0.227, 17.3], [8.366, 4.243, 24.52], [0.428, 6.1, 20.423], [5.507, 2.494, 22.513], [3.118, 7.744, 24.521], [4.048, 2.164, 15.096], [1.532, 7.803, 20.889], [0.257, 2.492, 22.509], [9.512, 2.492, 24.096], [3.116, 4.243, 24.524], [6.654, 10.47, 14.858], [5.558, 4.242, 24.469], [9.514, 9.492, 24.1], [6.775, 0.567, 20.715], [9.511, 5.992, 24.097], [0.31, 0.744, 24.469], [10.428, 7.227, 17.543], [1.675, 4.243, 22.996], [2.788, 9.494, 22.71], [3.953, 1.33, 18.527], [5.51, 5.992, 22.512], [6.621, 7.716, 20.976], [8.61, 2.442, 19.661], [9.598, 0.089, 19.201], [8.368, 0.745, 24.524], [4.262, 9.493, 24.098], [6.925, 0.743, 22.998], [9.221, 5.493, 17.64], [0.325, 9.402, 20.294], [6.839, 7.731, 17.655], [1.688, 7.427, 16.422], [2.785, 2.494, 22.711], [2.789, 5.992, 22.71], [8.014, 4.374, 19.27], [5.558, 0.744, 24.471], [1.674, 0.742, 22.995], [5.997, 5.901, 14.144], [9.794, 7.533, 19.548], [8.037, 9.493, 22.716], [1.677, 7.743, 22.995], [5.015, 7.749, 18.994], [8.368, 7.74, 24.523], [0.309, 7.744, 24.468], [6.924, 4.243, 22.995], [3.874, 5.388, 19.624], [7.731, 0.816, 18.808], [0.035, 2.53, 20.385], [9.776, 2.568, 12.003], [6.896, 6.054, 18.789], [1.461, 4.172, 20.822], [2.204, 6.413, 14.407], [7.94, 5.891, 13.409], [3.493, 2.567, 19.89], [8.077, 4.919, 16.389], [1.732, 2.905, 12.9], [1.103, 0.732, 20.808], [7.047, 9.399, 18.765], [5.419, 9.175, 14.813], [6.454, 8.012, 13.989], [2.326, 7.267, 12.235], [1.015, 9.028, 18.357], [5.357, 8.642, 16.545], [3.774, 9.598, 14.479], [7.385, 3.639, 17.37], [3.255, 8.56, 17.718], [0.297, 0.683, 17.114], [2.388, 0.851, 13.655], [6.412, 2.076, 15.741], [8.822, 8.808, 14.392], [4.866, 5.384, 12.499], [8.484, 1.121, 16.917]]}, "structure_after_r2SCAN": {"cell_angstrom": [10.5, 10.5, 30.0], "elements": "Si O Si O O Si Si O Si O O O O Si O Si O O O O Si O Si O O Si Si Si O O O O Si O O Si O O O Si O O O Si O Si O O O O O O O Si Si O O O O O O O Si Si Si O Si O O Si O O O Hf O O O Hf Hf O Hf O O O O O O O O O O Hf O O O Hf O O O Hf O O O O O Hf O O O Hf O Hf O Hf Hf O Hf O O O O O Hf Hf O Hf Hf O O O Hf O Hf Hf O O Hf O O O Hf O Hf Hf O O O Th O O Ge O O O Ge O O O O O O Th Th Th Th Th O O", "tags": "000011000110111111111010000111101010110101001101010011001110000000001100122111212212122122211111112122112221221221221211122211112212211221222111111111111111111111111111", "positions_angstrom": [[4.75, 7.036, 8.823], [2.42, 5.132, 6.077], [0.911, 1.338, 6.342], [9.968, 1.146, 5.573], [7.77, 8.95, 10.439], [7.285, 5.642, 9.497], [4.015, 5.354, 6.454], [6.361, 6.863, 9.033], [9.177, 10.267, 6.006], [10.12, 8.012, 9.843], [5.988, 10.368, 11.79], [8.077, 5.046, 8.175], [1.218, 2.13, 15.585], [4.517, 0.304, 11.274], [6.055, 4.753, 10.212], [8.884, 7.818, 10.868], [3.306, 4.519, 10.327], [-0.158, 5.035, 13.005], [4.597, 0.771, 9.698], [2.184, 8.602, 9.719], [1.847, 4.72, 9.587], [4.184, 5.686, 8.063], [2.961, 8.091, 11.051], [8.884, 2.545, 8.287], [4.571, 6.675, 5.666], [6.017, 2.934, 6.429], [1.333, 4.062, 6.67], [7.377, 10.411, 11.002], [2.076, 4.628, 15.348], [9.298, 8.097, 12.384], [3.724, 9.403, 11.499], [9.097, 10.41, 7.646], [0.412, 3.726, 12.159], [2.568, 8.235, 5.686], [2.932, 3.235, 17.394], [8.727, 3.839, 7.314], [0.614, 0.348, 12.341], [7.161, 1.027, 9.82], [7.56, 3.459, 6.225], [9.188, 5.556, 14.055], [10.188, 4.301, 6.677], [3.87, 1.398, 12.206], [1.618, 2.688, 5.836], [0.97, 7.788, 9.038], [1.493, 6.242, 9.16], [9.866, 1.046, 11.666], [4.386, 8.223, 7.762], [8.448, 0.363, 12.154], [6.209, 0.022, 7.681], [9.865, 0.772, 10.064], [0.701, 8.116, 7.504], [10.209, 9.089, 5.485], [0.74, 4.227, 10.638], [2.477, 3.16, 15.832], [6.171, 10.5, 6.051], [0.667, 1.459, 7.941], [8.31, 6.298, 10.556], [6.283, 4.191, 14.922], [4.184, 6.969, 10.371], [5.818, 1.536, 5.59], [7.659, 10.104, 5.476], [1.819, 3.884, 8.192], [4.148, 8.184, 6.14], [5.887, 1.155, 8.791], [1.2, 8.951, 6.2], [4.926, 4.071, 6.037], [9.696, 1.158, 8.532], [5.078, 9.391, 5.55], [4.014, 6.687, 14.822], [4.637, 5.176, 10.925], [1.77, 10.483, 6.211], [5.759, 2.565, 8.0], [8.381, 8.318, 16.768], [3.739, 2.575, 24.073], [-0.261, 9.579, 22.484], [8.904, 4.385, 15.155], [0.777, 5.908, 18.575], [5.285, 9.488, 20.356], [6.405, 7.825, 22.97], [9.094, 4.694, 20.37], [3.742, 6.074, 24.072], [2.596, 0.826, 24.495], [3.591, 10.196, 19.517], [5.038, 7.824, 24.442], [0.419, 2.677, 18.571], [-0.259, 6.077, 22.484], [4.989, 9.578, 22.486], [10.108, 10.082, 15.19], [-0.214, 4.325, 24.439], [7.515, 2.575, 22.681], [7.517, 6.075, 22.679], [2.092, 4.193, 19.052], [6.635, 6.411, 16.053], [5.439, 1.482, 17.876], [6.205, 4.503, 20.723], [5.069, 6.147, 20.324], [9.901, 6.815, 14.879], [2.371, 0.359, 17.283], [7.845, 4.325, 24.492], [-0.064, 6.192, 20.385], [4.986, 2.576, 22.486], [2.597, 7.826, 24.494], [3.753, 2.39, 15.118], [1.039, 7.886, 20.866], [-0.264, 2.574, 22.482], [8.991, 2.574, 24.069], [2.595, 4.326, 24.497], [6.302, 10.54, 14.825], [5.037, 4.324, 24.442], [8.993, 9.574, 24.073], [6.321, 0.657, 20.689], [8.99, 6.074, 24.07], [-0.211, 0.826, 24.441], [10.057, 7.267, 17.469], [1.154, 4.325, 22.968], [2.267, 9.576, 22.682], [3.541, 1.459, 18.54], [4.989, 6.075, 22.485], [6.161, 7.788, 20.954], [8.148, 2.535, 19.655], [9.178, 0.194, 19.141], [7.847, 0.827, 24.497], [3.741, 9.576, 24.071], [6.404, 0.825, 22.971], [8.734, 5.615, 17.572], [-0.127, 9.49, 20.245], [6.513, 7.8, 17.654], [1.415, 7.517, 16.424], [2.264, 2.576, 22.684], [2.268, 6.074, 22.682], [7.539, 4.471, 19.236], [5.037, 0.827, 24.444], [1.154, 0.825, 22.967], [5.763, 6.016, 14.133], [9.34, 7.616, 19.461], [7.516, 9.576, 22.688], [1.156, 7.825, 22.968], [4.59, 7.866, 18.99], [7.847, 7.822, 24.496], [-0.212, 7.827, 24.44], [6.403, 4.325, 22.968], [3.372, 5.544, 19.588], [7.304, 0.893, 18.818], [-0.434, 2.62, 20.356], [9.712, 2.632, 11.988], [6.417, 6.133, 18.774], [0.972, 4.259, 20.791], [1.926, 6.568, 14.394], [7.791, 6.12, 13.503], [3.051, 2.69, 19.897], [7.626, 4.936, 16.28], [1.659, 3.079, 12.885], [0.633, 0.812, 20.784], [6.668, 9.468, 18.775], [5.105, 9.221, 14.818], [6.143, 8.102, 13.93], [2.24, 7.266, 12.167], [0.605, 9.128, 18.315], [5.04, 8.718, 16.539], [3.457, 9.633, 14.475], [6.962, 3.707, 17.37], [2.868, 8.691, 17.745], [-0.108, 0.796, 17.059], [2.258, 1.011, 13.687], [6.104, 2.112, 15.771], [8.516, 8.807, 14.378], [4.802, 5.336, 12.466], [8.053, 1.233, 16.894]]}, "run_times": ["melt and quench of 2 cells with the learned potential PET-MAD, 64 runs (168 atoms): 3,576 to 6,918 s each on 4 vCPUs (AMD EPYC, Intel Xeon).", "r²SCAN relaxation, 127 runs (168 atoms): 183 to 1,219 s each on 16 vCPUs (AMD EPYC, Intel Xeon).", "HSE06 single point, 4 runs (168 atoms): 518 to 1,259 s each on 16 vCPUs (AMD EPYC, Intel Xeon)."]}